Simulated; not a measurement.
{"formula": "BiRhSe", "space_group": "P2_13", "property": "Bader charges", "method": {"name": "r²SCAN, with Bader's analysis of the density", "program": "our DFT code", "known_error": "In our tests on over 100 crystals, our DFT code's and VASP's mean charges of an element differed by 0.01 e in the median, and by about 0.3 e at most, in perchlorates, where our DFT code's match a calculation with all the electrons."}, "notes": ["A Bader charge is not an oxidation state: in a salt it's usually smaller, and in an alloy it also counts how the atoms share the space.", "Our own script averages the atoms' charges, and gives any maximum of the density on a bond between two like atoms of a non-metal or metalloid to those atoms.", "The values leave out spin–orbit coupling.", "The remaining notes are on the crystal's structure and ground state.", "The ground state's two gaps alone don't show whether spin–orbit coupling has inverted the bands.", "Without spin–orbit coupling, the gap in r²SCAN of a compound of Pb, Bi or Po can be far wider than the real one, as it is in PbTe and Bi₂Te₃.", "With spin–orbit coupling a gap in r²SCAN is usually too narrow, unless the bands are inverted, so it needn't be nearer the real one than the gap without."], "structure": {"cell": {"a": 6.34}, "sites": [["Bi", "4a", 0.371, 0.371, 0.371], ["Rh", "4a", 0.0125, 0.0125, 0.0125], ["Se", "4a", 0.622, 0.622, 0.622]], "relaxed_in": "r²SCAN", "starting_structure": "a calculated one from the Materials Project"}, "values": {"mean_charges_e": {"Bi": 0.64, "Rh": -0.15, "Se": -0.49}, "mean_basin_volumes_Å3": {"Bi": 23.4, "Rh": 18.1, "Se": 22.2}}, "ground_state": {"method": "r²SCAN", "program": "our DFT code", "energy_above_hull_meV_per_atom": 0, "magnetic_order": "none"}, "run_times": {"this_property": ["Our DFT code, r²SCAN single point with Bader charges (12 atoms, 250 k-points): 21 s on 4 vCPUs (AMD EPYC)."]}}